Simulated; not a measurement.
{"material": "amorphous SiO₂/largely crystalline HfO₂ with an oxide layer of 50% Pa and 50% Ta, at 3.6×10¹⁴ cations/cm²", "family": "thinner and thicker dipole layers between amorphous silica and largely crystalline hafnia", "design": {"dopant": "Ta", "codopant": "Pa", "share": 50, "cations": 4}, "added_cations_1e14_per_cm2": {"Pa": 1.81, "Ta": 1.81}, "method": "Learned potentials made this structure. NEP89 quenched the two films, and PET-MAD relaxed them, and then, with every mass set to 25 u, melted the middle of the stack at 5000 K, held it at 3200 K for 4.5 ps, cooled it to 1400 K in 9 ps and then to 100 K, and relaxed it. r²SCAN at 500 eV (PAW, Γ point, dipole correction) then relaxed it for up to 12 steps, towards 0.12 eV/Å. Atoms tagged 0 stayed where the potentials put them, and those tagged 2 moved as one body. The undoped stacks' and crystalline oxides' values were calculated beforehand in the DFT code, with the same PAW files. A threshold shift is the vacuum step of a blank, which is the same stack with a layer of HfO₂, less this stack's. The blank's layer has as many cations as this one. What HSE06 adds to the blank is taken from a blank with eight. No cell was tested for whether bonds still join the silica to the hafnia.", "check_against_measurements": "At this dose the method failed its check. With La, Al and Y, mean shifts from the blank were 0.165 V off, where predicting no shift gives 0.166, though the three came out in the measured order. From the stack with no layer, which wasn't the check's zero, they were 0.05 V off. The measured values were interpolated or scaled from other doses, and the other elements and quantities are unchecked at this one. No measured shift was compared for Pa. Measured with Ta alone, in other stacks: about +0.1 V from a cap of unknown dose (Sato et al., VLSI Symposium 2008).", "limits": "There is no silicon channel, gate metal or fixed charge, and the layer was put at the interface by hand. The potentials have no explicit long-range electrostatics. PET-MAD's energies favour large dipoles more than r²SCAN's do, so it probably exaggerates differences between layers. The slab's free faces can set its gap. The melt's height is fixed by an assumed volume for each oxide, which the added thickness mostly repeats.", "note": "This is one small glass. Its step scatters from glass to glass by 0.6 to 1.2 V, depending on the layer, so only the mean of many is a prediction. A state's shares are as the DFT code divides it among the atoms, and another division would give other shares.", "zero_of_the_shifts": "The blank only adds HfO₂ to HfO₂, which should shift nothing, yet its vacuum step lies 0.21 ± 0.05 V from that of the stack with no layer, for an unknown cause. So the zero of these shifts is unsure by about that much, and those from the blank were mostly more negative than the measured ones.", "threshold_shift_of_all_cells_V": {"mean": -0.216, "standard_error": 0.064, "cells": 125, "mean_from_the_stack_with_no_layer": -0.003}, "r2SCAN": {"vacuum_step_hafnia_less_silica_eV": -0.829, "slab_gap_eV": 2.76, "highest_filled_state_shares": {"O": 0.95, "Si": 0.0, "Hf": 0.05, "Pa": 0.0, "Ta": 0.0}, "lowest_empty_state_shares": {"O": 0.08, "Si": 0.0, "Hf": 0.0, "Pa": 0.92, "Ta": 0.0}, "threshold_shift_V": -0.545, "largest_force_left_eV_per_angstrom": 0.059, "dopants": {"Pa": {"effective_coordination_number": 3.87, "oxygen_bond_angstrom": 2.099, "share_of_its_oxygens_on_Si": 0.29, "share_of_its_oxygens_on_Hf": 0.57}, "Ta": {"effective_coordination_number": 4.58, "oxygen_bond_angstrom": 1.924, "share_of_its_oxygens_on_Si": 0.11, "share_of_its_oxygens_on_Hf": 0.78}}, "Si_O_Si_bridges": 45, "oxygens_on_one_Si": 6, "O_O_bonds": 0}, "structure_from_the_learned_potentials": {"cell_angstrom": [10.5, 10.5, 28.0], "elements": "O O O O Si O Si O O O O O Si O O Si Si Si O Si Si O O O Si O Si O O Si O O O Si O O O O O Si Si O O Si O O O O O Si Si O O O O O O Si Si O Si O O O Si Si O O Si O O Si O Hf Hf O O O O O O O O O O O O Hf O O Hf Hf O O O Hf Hf O O Hf O Hf Hf O Hf Hf Hf Hf O O Hf O Hf O O O O O O O O O O Hf O O O O Hf Hf Hf Hf O O O O Hf O Hf O O Hf O O O O O Pa Ta O Ta O O O O Pa O O", "tags": "01001111001000010100011011110001001000001110110010001011111100011010110121211222221112211222122211121112112111222212111121112122211212222221211111111111111111", "positions_angstrom": [[7.958, 3.794, 7.559], [6.202, 8.574, 9.954], [5.118, 6.359, 5.259], [9.864, 5.05, 6.008], [2.842, 9.818, 9.374], [0.577, 2.88, 9.489], [2.838, 3.548, 11.304], [6.639, 10.093, 12.07], [9.252, 0.925, 7.71], [0.346, 1.408, 5.577], [4.47, 3.538, 11.656], [6.62, 9.999, 7.573], [1.799, 3.466, 8.521], [5.679, 4.941, 7.348], [5.818, 0.955, 5.4], [1.206, 8.236, 11.366], [1.825, 1.175, 6.255], [6.114, 8.63, 11.583], [1.164, 7.209, 6.466], [4.845, 2.131, 5.951], [5.746, 4.946, 5.715], [6.256, 3.61, 9.62], [6.805, 2.244, 11.797], [1.703, 10.051, 6.26], [1.113, 1.526, 10.206], [4.586, 8.427, 12.039], [7.915, 6.176, 11.707], [6.882, 4.902, 11.752], [5.318, 7.782, 7.588], [0.31, 5.913, 7.04], [3.46, 8.271, 5.914], [2.155, 8.88, 18.032], [8.858, 8.914, 8.739], [5.643, 9.071, 8.522], [2.386, 9.187, 10.798], [2.117, 8.838, 8.339], [7.311, 4.863, 5.25], [4.976, 3.59, 5.199], [1.847, 2.175, 7.543], [2.095, 8.552, 6.74], [9.474, 7.465, 9.345], [10.47, 8.961, 12.105], [7.874, 0.604, 9.98], [9.296, 1.217, 6.081], [9.265, 5.912, 12.581], [1.989, 2.12, 11.483], [4.357, 10.012, 8.84], [9.771, 6.56, 8.065], [8.382, 6.644, 10.216], [6.4, 3.652, 8.032], [5.002, 7.804, 5.988], [8.697, 2.614, 5.505], [0.397, 7.482, 10.184], [8.28, 0.032, 5.531], [10.428, 0.385, 10.042], [8.975, 0.785, 12.395], [2.924, 3.835, 9.641], [9.11, 0.052, 9.073], [7.56, 0.835, 11.559], [2.066, 7.419, 12.526], [6.719, 10.214, 5.936], [3.318, 1.574, 5.677], [5.481, 2.404, 7.461], [0.792, 0.588, 13.513], [10.055, 10.18, 13.042], [8.514, 4.124, 6.062], [2.342, 0.813, 9.43], [6.064, 8.851, 5.311], [6.061, 3.586, 11.222], [7.031, 7.454, 12.237], [1.253, 4.799, 7.772], [3.49, 8.071, 13.196], [6.239, 2.389, 20.978], [8.689, 9.681, 18.517], [7.704, 2.386, 22.37], [5.135, 6.351, 16.854], [5.333, 2.267, 16.98], [0.986, 5.889, 20.981], [0.987, 9.393, 20.977], [0.989, 2.392, 20.987], [8.962, 9.402, 20.78], [3.75, 7.643, 22.737], [4.712, 0.67, 19.208], [6.466, 8.514, 14.904], [9.758, 2.766, 16.973], [6.556, 4.134, 22.8], [3.714, 9.403, 20.781], [8.55, 8.174, 15.646], [0.821, 0.923, 15.926], [3.749, 4.141, 22.747], [5.126, 7.637, 21.271], [7.709, 5.886, 22.369], [7.637, 4.273, 18.578], [1.312, 7.642, 22.79], [8.965, 2.39, 20.788], [5.12, 0.639, 21.27], [8.755, 5.91, 18.672], [2.8, 2.643, 14.623], [4.745, 7.603, 19.152], [10.37, 0.642, 21.272], [1.243, 4.725, 15.482], [4.038, 5.826, 18.488], [4.063, 9.419, 18.498], [6.562, 7.637, 22.796], [0.696, 7.449, 17.406], [2.572, 0.66, 14.802], [7.709, 9.39, 22.366], [1.049, 4.088, 17.461], [10.225, 0.61, 19.12], [1.838, 2.331, 18.322], [2.459, 5.889, 22.366], [6.236, 9.388, 20.981], [2.457, 2.39, 22.375], [8.996, 4.141, 22.744], [10.215, 7.525, 19.172], [1.305, 0.639, 22.799], [1.981, 4.577, 12.234], [9.208, 9.682, 14.323], [10.275, 9.329, 17.232], [10.451, 7.345, 15.44], [8.996, 0.638, 22.745], [3.118, 0.521, 16.981], [10.259, 4.073, 19.192], [1.215, 0.304, 17.743], [6.553, 0.639, 22.796], [4.694, 1.1, 14.784], [3.747, 0.642, 22.743], [1.308, 4.143, 22.801], [10.374, 7.642, 21.268], [3.906, 2.369, 18.465], [8.667, 2.607, 18.724], [10.373, 4.138, 21.276], [8.121, 7.664, 17.716], [8.963, 5.892, 20.784], [9.001, 7.643, 22.737], [3.716, 5.887, 20.784], [2.458, 9.394, 22.365], [3.714, 2.394, 20.789], [5.121, 4.135, 21.275], [3.377, 3.88, 16.938], [6.238, 5.885, 20.985], [6.174, 10.386, 15.638], [2.097, 5.92, 18.024], [7.428, 1.607, 15.007], [3.073, 9.363, 14.052], [4.756, 4.11, 19.168], [7.986, 10.023, 16.551], [9.387, 1.697, 15.05], [4.451, 3.04, 15.491], [9.899, 3.463, 13.983], [5.778, 6.457, 15.151], [7.694, 0.879, 18.711], [4.203, 6.943, 14.106], [10.117, 5.645, 17.299], [5.343, 9.465, 17.093], [0.484, 5.269, 13.738], [5.396, 4.544, 14.807], [7.648, 6.345, 15.199]]}, "structure_after_r2SCAN": {"cell_angstrom": [10.5, 10.5, 28.0], "elements": "O O O O Si O Si O O O O O Si O O Si Si Si O Si Si O O O Si O Si O O Si O O O Si O O O O O Si Si O O Si O O O O O Si Si O O O O O O Si Si O Si O O O Si Si O O Si O O Si O Hf Hf O O O O O O O O O O O O Hf O O Hf Hf O O O Hf Hf O O Hf O Hf Hf O Hf Hf Hf Hf O O Hf O Hf O O O O O O O O O O Hf O O O O Hf Hf Hf Hf O O O O Hf O Hf O O Hf O O O O O Pa Ta O Ta O O O O Pa O O", "tags": "01001111001000010100011011110001001000001110110010001011111100011010110121211222221112211222122211121112112111222212111121112122211212222221211111111111111111", "positions_angstrom": [[7.958, 3.794, 7.559], [6.193, 8.569, 9.947], [5.118, 6.359, 5.259], [9.864, 5.05, 6.008], [2.836, 9.826, 9.371], [0.572, 2.883, 9.482], [2.8, 3.568, 11.298], [6.549, 10.107, 12.048], [9.252, 0.925, 7.71], [0.346, 1.408, 5.577], [4.428, 3.566, 11.661], [6.62, 9.999, 7.573], [1.799, 3.466, 8.521], [5.679, 4.941, 7.348], [5.818, 0.955, 5.4], [1.154, 8.239, 11.315], [1.825, 1.175, 6.255], [6.051, 8.633, 11.567], [1.164, 7.209, 6.466], [4.845, 2.131, 5.951], [5.746, 4.946, 5.715], [6.228, 3.622, 9.611], [6.734, 2.245, 11.752], [1.703, 10.051, 6.26], [1.1, 1.53, 10.206], [4.518, 8.413, 11.995], [7.846, 6.192, 11.657], [6.828, 4.916, 11.728], [5.318, 7.782, 7.588], [0.31, 5.913, 7.04], [3.46, 8.271, 5.914], [1.946, 8.828, 17.857], [8.858, 8.914, 8.739], [5.643, 9.071, 8.522], [2.327, 9.217, 10.788], [2.117, 8.838, 8.339], [7.311, 4.863, 5.25], [4.976, 3.59, 5.199], [1.847, 2.175, 7.543], [2.095, 8.552, 6.74], [9.452, 7.462, 9.332], [10.358, 8.926, 11.999], [7.833, 0.588, 9.952], [9.296, 1.217, 6.081], [9.195, 5.943, 12.532], [1.978, 2.125, 11.475], [4.357, 10.012, 8.84], [9.771, 6.56, 8.065], [8.335, 6.65, 10.176], [6.4, 3.652, 8.032], [5.002, 7.804, 5.988], [8.697, 2.614, 5.505], [0.39, 7.45, 10.135], [8.28, 0.032, 5.531], [10.399, 0.404, 10.046], [8.884, 0.795, 12.358], [2.92, 3.834, 9.636], [9.093, 0.052, 9.07], [7.475, 0.835, 11.516], [1.99, 7.408, 12.466], [6.719, 10.214, 5.936], [3.318, 1.574, 5.677], [5.481, 2.404, 7.461], [0.714, 0.551, 13.356], [9.966, 10.146, 12.942], [8.514, 4.124, 6.062], [2.326, 0.819, 9.421], [6.064, 8.851, 5.311], [6.007, 3.601, 11.206], [6.981, 7.465, 12.208], [1.253, 4.799, 7.772], [3.409, 8.05, 13.138], [5.991, 2.342, 20.817], [8.474, 9.654, 18.372], [7.456, 2.339, 22.21], [5.0, 6.279, 16.75], [5.158, 2.184, 16.851], [0.738, 5.842, 20.82], [0.739, 9.346, 20.817], [0.741, 2.345, 20.827], [8.714, 9.355, 20.619], [3.502, 7.596, 22.576], [4.467, 0.613, 19.047], [6.346, 8.474, 14.787], [9.536, 2.714, 16.811], [6.308, 4.087, 22.639], [3.465, 9.356, 20.62], [8.419, 8.156, 15.525], [0.6, 0.888, 15.761], [3.501, 4.094, 22.587], [4.878, 7.59, 21.11], [7.461, 5.839, 22.209], [7.434, 4.231, 18.388], [1.064, 7.595, 22.629], [8.717, 2.343, 20.628], [4.872, 0.592, 21.109], [8.544, 5.874, 18.509], [2.667, 2.62, 14.484], [4.516, 7.556, 18.996], [10.122, 0.595, 21.112], [1.101, 4.68, 15.395], [3.839, 5.767, 18.348], [3.854, 9.364, 18.33], [6.314, 7.59, 22.635], [0.527, 7.374, 17.262], [2.422, 0.644, 14.683], [7.461, 9.344, 22.206], [0.826, 4.027, 17.349], [9.998, 0.556, 18.937], [1.625, 2.263, 18.156], [2.211, 5.842, 22.206], [5.988, 9.341, 20.82], [2.209, 2.343, 22.214], [8.748, 4.094, 22.583], [10.025, 7.454, 19.009], [1.057, 0.592, 22.638], [1.913, 4.602, 12.183], [9.121, 9.651, 14.216], [10.061, 9.229, 17.046], [10.319, 7.242, 15.258], [8.748, 0.591, 22.584], [2.897, 0.466, 16.802], [10.033, 4.023, 19.034], [0.987, 0.237, 17.559], [6.305, 0.592, 22.635], [4.546, 1.064, 14.64], [3.499, 0.595, 22.583], [1.06, 4.096, 22.641], [10.126, 7.595, 21.107], [3.702, 2.321, 18.315], [8.436, 2.558, 18.569], [10.125, 4.092, 21.115], [7.92, 7.643, 17.572], [8.715, 5.845, 20.623], [8.753, 7.596, 22.576], [3.468, 5.84, 20.623], [2.21, 9.347, 22.204], [3.466, 2.347, 20.628], [4.873, 4.088, 21.114], [3.22, 3.821, 16.792], [5.989, 5.838, 20.824], [6.012, 10.344, 15.504], [1.9, 5.845, 17.882], [7.263, 1.56, 14.832], [2.972, 9.327, 13.998], [4.546, 4.056, 19.019], [7.825, 10.031, 16.401], [9.206, 1.699, 14.886], [4.316, 2.999, 15.362], [9.77, 3.46, 13.868], [5.668, 6.388, 15.06], [7.459, 0.836, 18.576], [4.084, 6.901, 14.043], [9.912, 5.593, 17.142], [5.152, 9.422, 16.943], [0.359, 5.275, 13.686], [5.303, 4.49, 14.69], [7.536, 6.307, 15.106]]}, "run_times": ["melt and quench of 2 cells with the learned potential PET-MAD, 64 runs (158 atoms): 1,996 to 6,061 s each on 4 vCPUs (AMD EPYC, Intel Xeon).", "r²SCAN relaxation, 128 runs (158 atoms): 222 to 3,724 s each on 16 vCPUs (AMD EPYC, Intel Xeon).", "HSE06 single point, 4 runs (158 atoms): 370 to 707 s each on 16 vCPUs (AMD EPYC, Intel Xeon)."]}